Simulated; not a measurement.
{"formula": "MoRu6Al5", "space_group": "Immm", "property": "surface energy and work function", "of": {"face": "(0 1 1)", "terminations": ["half a plane of Ru, with Al at 0.45 Å, Ru at 0.89 Å, Al at 1.36 Å, Ru at 1.79 Å, Al at 2.26 Å, Ru at 2.70 Å and Mo at 3.16 Å beneath it as cut", "half a plane of Ru, with Al at 0.46 Å, Ru at 0.90 Å, Al at 1.37 Å, Ru at 1.81 Å and Mo at 2.27 Å beneath it as cut"]}, "method": {"name": "r²SCAN on a slab", "program": "dft", "known_error": "In our r²SCAN tests, work functions were 0.2 eV too low on average and up to 0.7 (37 faces of 16 crystals), and five elements' mean surface energies within 21% of measurement; compounds' are untested."}, "notes": ["The surface stress is rough: in our test on one face of a metal, it went from 0.8 to 1.9 N/m with the mesh and the thickness.", "The cut leaves half of one plane on each side, and a face that ends in a whole plane can have very different values.", "The cut breaks 38.5 Ru–Al (2.59 to 2.61 Å), 16.7 Ru–Ru (2.97 to 3.02 Å), 13.4 Al–Al (3.00 to 3.01 Å), 3.3 Mo–Al (3.00 Å) and 1.7 Mo–Ru (2.60 Å) bonds per nm², for the two new faces together.", "The slab's two sides differ, so its energy and stress are their means, and any pair of numbers is in the order of the terminations.", "The slab is bare and stoichiometric. A learned potential (PET-OMat) chose its cut and starting positions, from which r²SCAN relaxed it, with its middle held. A reconstruction may have been missed, and no other thickness was tried."], "structure": {"cell": {"a": 4.251, "b": 6.004, "c": 12.714}, "sites": [["Mo", "2a", 0, 0, 0], ["Ru", "4h", 0, 0.2471, 0.5], ["Ru", "8l", 0, 0.2511, 0.1667], ["Al", "2d", 0.5, 0, 0.5], ["Al", "4i", 0, 0, 0.3321], ["Al", "4j", 0.5, 0, 0.1656]], "relaxed_in": "r²SCAN", "starting_structure": "a calculated one from the Alexandria database", "slab": {"atoms": 48, "thickness_A": 10.9, "surface_cell": {"a": 7.34, "b": 8.5, "gamma": 106.8}}}, "values": {"mean_surface_energy_J_per_m2": 2.84, "work_function_eV": [4.27, 4.19], "mean_tensile_surface_stress_averaged_over_directions_N_per_m": 1.9, "outer_atoms_move_out_from_slab_middle_A": [{"Ru": -0.21}, {"Ru": -0.21}]}, "ground_state": {"method": "r²SCAN", "program": "dft", "energy_above_hull_meV_per_atom": 0, "magnetic_order": "none"}, "notes_on_the_results": {"notes": ["Another cut of this face gives 2.84 J/m², as the mean of its two sides.", "Another cut of this face gives 2.84 J/m²."]}, "run_times": {"this_property": ["The learned potential PET-OMat, first guess at the structure, which DFT may not use (12 atoms): 14 s on 4 vCPUs (Intel Xeon).", "The learned potential PET-OMat, screening and relaxations of candidate slabs, 3 runs (at most 112 atoms): from 21 s (1 face) to 3.4 min (15 faces) on 16 vCPUs, summing to 4.4 min.", "r²SCAN relaxation in a fixed cell, 5 runs (cell with vacuum): from 26 s (24 atoms, 54 k-points, 4 steps) to 98 s (48 atoms, 27 k-points, 6 steps) on 16 vCPUs, summing to 5.8 min.", "r²SCAN single point, 10 runs: from 10 s (24 atoms, 117 k-points, cell with vacuum) to 3.1 min (48 atoms, 56 k-points, cell with vacuum) on 16 vCPUs, summing to 10 min.", "Together these used 5.5 vCPU-hours.", "These runs were for 5 cuts of its faces together."]}}